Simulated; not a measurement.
{"series": "Crystals in P-62m with 3 Re, 1+2 Si and 3 X in the primitive cell: Hall coefficients", "what_changes": "the element X, and at times its site or the structure's type", "about": "These values are gathered from the members' own records, and the series may have further members that aren't given here. A pair of members is compared in the methods that have both. The methods disagree on it if two put it in opposite orders, each by more than any stated margin, and it's otherwise too close to tell if one is within that margin. Signs are counted likewise. A percentage is null where the mean size is within the margin. Agreement between methods doesn't show that they're right.", "quantities": [{"quantity": "the mean weak-field Hall coefficient at 295 K, for equal mean free paths, in 1e-10 m³/C", "methods_and_checks": ["Plane-wave PAW DFT, on perfect crystals at zero pressure, some of which may really be disordered, or stable only at another pressure or temperature. The main method is r²SCAN. Every method takes the main one's 0 K lattice. The transport is semiclassical, and the scattering isn't calculated: all states are assumed to have equal paths. The mean is a third of the Hall tensor's trace, and is negative for electrons. Our Hall coefficients missed their lab check, which was fixed beforehand for equal paths. In 15 nonmagnetic compounds at room temperature, two of them silicides and none an aluminide, the main method's differed from the measured ones by a median 59%, with one sign wrong, and 5 of 14 elements' signs were wrong too. For equal times the compounds' differed by 57%, with no sign wrong. With the phonons' own scattering they differed by 39%, with no sign wrong, in the 14 that gave a value. Most of the measurements are of films or were read off figures, and three doubtful ones were left out. Other studies of three of our worst misses, which we looked for only afterwards, differ from those used by up to tenfold and lie nearer to ours, so these figures may overstate our errors up to twofold."], "members": [{"member": "TiReSi (P-62m)", "note": "In HSE06 the program warned of a possible lower state, with a gap or unpaired spins, though true metals can get that warning too. None was searched for. In r²SCAN its ρλ differs 3-fold between directions, so a polycrystal's Hall coefficient can lie far from this mean.", "r²SCAN": 16.6, "PBEsol": 17.9, "LAK": 16.2, "HSE06": 11.4, "r²SCAN with spin–orbit coupling": 16.5}, {"member": "ZrReSi (P-62m)", "note": "In HSE06 the program warned of a possible lower state, with a gap or unpaired spins, though true metals can get that warning too. None was searched for. In r²SCAN its ρλ differs 3-fold between directions, so a polycrystal's Hall coefficient can lie far from this mean.", "r²SCAN": 17.6, "PBEsol": 16.0, "LAK": 18.6, "HSE06": 18.4, "r²SCAN with spin–orbit coupling": 14.9}, {"member": "NbReSi (P-62m)", "note": "In HSE06 the program warned of a possible lower state, with a gap or unpaired spins, though true metals can get that warning too. None was searched for. In r²SCAN its bands' parts of the mean Hall coefficient for equal paths nearly cancel, so unequal scattering could change even its sign. In r²SCAN its ρλ differs 2.3-fold between directions, so a polycrystal's Hall coefficient can lie far from this mean.", "r²SCAN": -0.423, "PBEsol": 0.617, "LAK": -1.8, "HSE06": -2.47, "r²SCAN with spin–orbit coupling": -1.52}, {"member": "HfReSi (P-62m)", "note": "In HSE06 the program warned of a possible lower state, with a gap or unpaired spins, though true metals can get that warning too. None was searched for. In r²SCAN its ρλ differs 3-fold between directions, so a polycrystal's Hall coefficient can lie far from this mean.", "r²SCAN": 18.2, "PBEsol": 18.9, "LAK": 17.3, "HSE06": 14.7, "r²SCAN with spin–orbit coupling": 13.8}, {"member": "TaReSi (P-62m)", "note": "In HSE06 the program warned of a possible lower state, with a gap or unpaired spins, though true metals can get that warning too. None was searched for. The mean Hall coefficient's sign depends on the scattering: r²SCAN's for equal paths is the opposite of that for equal times, and so may be wrong. At 0 K, finer settings move r²SCAN's Hall tensor for equal paths by over 5% of its largest component. In r²SCAN its bands' parts of the mean Hall coefficient for equal paths nearly cancel, so unequal scattering could change even its sign.", "r²SCAN": 0.659, "PBEsol": 1.07, "LAK": -0.03, "HSE06": -0.165, "r²SCAN with spin–orbit coupling": -0.419}], "agreement": {"margin": 0.05, "all methods": {"on_each_member's_sign": {"agree": 3, "disagree": 2}, "on_each_pair's_order": {"agree": 7, "disagree": 3}}, "PBEsol against r²SCAN": {"on_each_member's_sign": {"agree": 4, "disagree": 1}, "on_each_pair's_order": {"agree": 9, "disagree": 1}, "mean_difference": 0.37, "mean_absolute_difference_as_percent_of_the_mean_size": 9.4, "mean_absolute_difference_in_changes_between_members_as_percent_of_their_mean_size": 11.9}, "LAK against r²SCAN": {"on_each_member's_sign": {"agree": 4, "disagree": 0, "too_close_to_tell": 1}, "on_each_pair's_order": {"agree": 9, "disagree": 1}, "mean_difference": -0.473, "mean_absolute_difference_as_percent_of_the_mean_size": 8.2, "mean_absolute_difference_in_changes_between_members_as_percent_of_their_mean_size": 9.7}, "HSE06 against r²SCAN": {"on_each_member's_sign": {"agree": 4, "disagree": 1}, "on_each_pair's_order": {"agree": 9, "disagree": 1}, "mean_difference": -2.15, "mean_absolute_difference_as_percent_of_the_mean_size": 23.1, "mean_absolute_difference_in_changes_between_members_as_percent_of_their_mean_size": 27.1}, "r²SCAN with spin–orbit coupling against r²SCAN": {"on_each_member's_sign": {"agree": 4, "disagree": 1}, "on_each_pair's_order": {"agree": 7, "disagree": 3}, "mean_difference": -1.88, "mean_absolute_difference_as_percent_of_the_mean_size": 17.5, "mean_absolute_difference_in_changes_between_members_as_percent_of_their_mean_size": 18.9}}}, {"quantity": "the mean weak-field Hall coefficient at 295 K, for equal relaxation times, in 1e-10 m³/C", "methods_and_checks": ["Plane-wave PAW DFT, on perfect crystals at zero pressure, some of which may really be disordered, or stable only at another pressure or temperature. The main method is r²SCAN. Every method takes the main one's 0 K lattice. The transport is semiclassical, and the scattering isn't calculated: all states are assumed to have equal times. The mean is a third of the Hall tensor's trace, and is negative for electrons. Our Hall coefficients missed their lab check, which was fixed beforehand for equal paths. In 15 nonmagnetic compounds at room temperature, two of them silicides and none an aluminide, the main method's differed from the measured ones by a median 59%, with one sign wrong, and 5 of 14 elements' signs were wrong too. For equal times the compounds' differed by 57%, with no sign wrong. With the phonons' own scattering they differed by 39%, with no sign wrong, in the 14 that gave a value. Most of the measurements are of films or were read off figures, and three doubtful ones were left out. Other studies of three of our worst misses, which we looked for only afterwards, differ from those used by up to tenfold and lie nearer to ours, so these figures may overstate our errors up to twofold."], "members": [{"member": "TiReSi (P-62m)", "note": "In HSE06 the program warned of a possible lower state, with a gap or unpaired spins, though true metals can get that warning too. None was searched for. In r²SCAN its ρλ differs 3-fold between directions, so a polycrystal's Hall coefficient can lie far from this mean.", "r²SCAN": 12.1, "PBEsol": 13.1, "LAK": 11.8, "HSE06": 7.94, "r²SCAN with spin–orbit coupling": 11.3}, {"member": "ZrReSi (P-62m)", "note": "In HSE06 the program warned of a possible lower state, with a gap or unpaired spins, though true metals can get that warning too. None was searched for. In r²SCAN its ρλ differs 3-fold between directions, so a polycrystal's Hall coefficient can lie far from this mean.", "r²SCAN": 13.9, "PBEsol": 11.7, "LAK": 14.9, "HSE06": 15.1, "r²SCAN with spin–orbit coupling": 11.9}, {"member": "NbReSi (P-62m)", "note": "In HSE06 the program warned of a possible lower state, with a gap or unpaired spins, though true metals can get that warning too. None was searched for. In r²SCAN its bands' parts of the mean Hall coefficient for equal paths nearly cancel, so unequal scattering could change even its sign. In r²SCAN its ρλ differs 2.3-fold between directions, so a polycrystal's Hall coefficient can lie far from this mean.", "r²SCAN": -3.05, "PBEsol": -0.826, "LAK": -6.15, "HSE06": -6.47, "r²SCAN with spin–orbit coupling": -3.73}, {"member": "HfReSi (P-62m)", "note": "In HSE06 the program warned of a possible lower state, with a gap or unpaired spins, though true metals can get that warning too. None was searched for. In r²SCAN its ρλ differs 3-fold between directions, so a polycrystal's Hall coefficient can lie far from this mean.", "r²SCAN": 13.6, "PBEsol": 14.0, "LAK": 12.6, "HSE06": 11.3, "r²SCAN with spin–orbit coupling": 9.5}, {"member": "TaReSi (P-62m)", "note": "In HSE06 the program warned of a possible lower state, with a gap or unpaired spins, though true metals can get that warning too. None was searched for. The mean Hall coefficient's sign depends on the scattering: r²SCAN's for equal paths is the opposite of that for equal times, and so may be wrong. At 0 K, finer settings move r²SCAN's Hall tensor for equal paths by over 5% of its largest component. In r²SCAN its bands' parts of the mean Hall coefficient for equal paths nearly cancel, so unequal scattering could change even its sign.", "r²SCAN": -2.3, "PBEsol": -1.45, "LAK": -3.13, "HSE06": -2.47, "r²SCAN with spin–orbit coupling": -1.24}], "agreement": {"margin": 0.05, "all methods": {"on_each_member's_sign": {"agree": 5, "disagree": 0}, "on_each_pair's_order": {"agree": 6, "disagree": 4}}, "PBEsol against r²SCAN": {"on_each_member's_sign": {"agree": 5, "disagree": 0}, "on_each_pair's_order": {"agree": 7, "disagree": 3}, "mean_difference": 0.455, "mean_absolute_difference_as_percent_of_the_mean_size": 14.8, "mean_absolute_difference_in_changes_between_members_as_percent_of_their_mean_size": 19.0}, "LAK against r²SCAN": {"on_each_member's_sign": {"agree": 5, "disagree": 0}, "on_each_pair's_order": {"agree": 10, "disagree": 0}, "mean_difference": -0.846, "mean_absolute_difference_as_percent_of_the_mean_size": 13.9, "mean_absolute_difference_in_changes_between_members_as_percent_of_their_mean_size": 17.9}, "HSE06 against r²SCAN": {"on_each_member's_sign": {"agree": 5, "disagree": 0}, "on_each_pair's_order": {"agree": 10, "disagree": 0}, "mean_difference": -1.77, "mean_absolute_difference_as_percent_of_the_mean_size": 25.0, "mean_absolute_difference_in_changes_between_members_as_percent_of_their_mean_size": 28.1}, "r²SCAN with spin–orbit coupling against r²SCAN": {"on_each_member's_sign": {"agree": 5, "disagree": 0}, "on_each_pair's_order": {"agree": 9, "disagree": 1}, "mean_difference": -1.3, "mean_absolute_difference_as_percent_of_the_mean_size": 19.2, "mean_absolute_difference_in_changes_between_members_as_percent_of_their_mean_size": 23.4}}}, {"quantity": "the transverse magnetoresistance at 295 K, in 10 T and for a path of 10 nm, in %", "methods_and_checks": ["Plane-wave PAW DFT, on perfect crystals at zero pressure, some of which may really be disordered, or stable only at another pressure or temperature. The main method is r²SCAN. Every method takes the main one's 0 K lattice. The transport is semiclassical, and the scattering isn't calculated: all states are assumed to have equal paths. It's a mean over three axes at right angles, and has no lab check."], "members": [{"member": "TiReSi (P-62m)", "note": "In HSE06 the program warned of a possible lower state, with a gap or unpaired spins, though true metals can get that warning too. None was searched for.", "r²SCAN": 0.92, "PBEsol": 1.0, "LAK": 0.9, "HSE06": 0.71, "r²SCAN with spin–orbit coupling": 1.5}, {"member": "ZrReSi (P-62m)", "note": "In HSE06 the program warned of a possible lower state, with a gap or unpaired spins, though true metals can get that warning too. None was searched for.", "r²SCAN": 1.3, "PBEsol": 1.6, "LAK": 1.2, "HSE06": 0.94, "r²SCAN with spin–orbit coupling": 1.9}, {"member": "NbReSi (P-62m)", "note": "In HSE06 the program warned of a possible lower state, with a gap or unpaired spins, though true metals can get that warning too. None was searched for.", "r²SCAN": 2.0, "PBEsol": 1.9, "LAK": 2.0, "HSE06": 1.9, "r²SCAN with spin–orbit coupling": 1.8}, {"member": "HfReSi (P-62m)", "note": "In HSE06 the program warned of a possible lower state, with a gap or unpaired spins, though true metals can get that warning too. None was searched for.", "r²SCAN": 1.1, "PBEsol": 1.3, "LAK": 1.0, "HSE06": 0.76, "r²SCAN with spin–orbit coupling": 1.7}, {"member": "TaReSi (P-62m)", "note": "In HSE06 the program warned of a possible lower state, with a gap or unpaired spins, though true metals can get that warning too. None was searched for.", "r²SCAN": 2.1, "PBEsol": 2.0, "LAK": 2.2, "HSE06": 2.0, "r²SCAN with spin–orbit coupling": 1.7}], "agreement": {"margin": 0.01, "all methods": {"on_each_member's_sign": {"agree": 5, "disagree": 0}, "on_each_pair's_order": {"agree": 6, "disagree": 3, "too_close_to_tell": 1}}, "PBEsol against r²SCAN": {"on_each_member's_sign": {"agree": 5, "disagree": 0}, "on_each_pair's_order": {"agree": 10, "disagree": 0}, "mean_difference": 0.076, "mean_absolute_difference_as_percent_of_the_mean_size": 10.5, "mean_absolute_difference_in_changes_between_members_as_percent_of_their_mean_size": 33.7}, "LAK against r²SCAN": {"on_each_member's_sign": {"agree": 5, "disagree": 0}, "on_each_pair's_order": {"agree": 10, "disagree": 0}, "mean_difference": -0.024, "mean_absolute_difference_as_percent_of_the_mean_size": 4.3, "mean_absolute_difference_in_changes_between_members_as_percent_of_their_mean_size": 15.3}, "HSE06 against r²SCAN": {"on_each_member's_sign": {"agree": 5, "disagree": 0}, "on_each_pair's_order": {"agree": 10, "disagree": 0}, "mean_difference": -0.222, "mean_absolute_difference_as_percent_of_the_mean_size": 15.0, "mean_absolute_difference_in_changes_between_members_as_percent_of_their_mean_size": 23.3}, "r²SCAN with spin–orbit coupling against r²SCAN": {"on_each_member's_sign": {"agree": 5, "disagree": 0}, "on_each_pair's_order": {"agree": 6, "disagree": 3, "too_close_to_tell": 1}, "mean_difference": 0.236, "mean_absolute_difference_as_percent_of_the_mean_size": 32.1, "mean_absolute_difference_in_changes_between_members_as_percent_of_their_mean_size": 85.9}}}]}